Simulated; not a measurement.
{"formula": "PbPrO2Cl", "space_group": "P2_1/m", "property": "electric field gradients and quadrupole couplings", "method": {"name": "r²SCAN", "program": "our DFT code", "known_error": "In our tests on 74 crystals, 83 quadrupole couplings of various elements lay typically 10% from the measured ones, and within 25% four times in five, though small ones can be far off."}, "notes": ["The gradients are for atoms at rest. Vzz is the tensor's principal value of largest size. A coupling is the size of eQVzz/h, for the isotope's tabulated quadrupole moment Q (Stone, IAEA, INDC(NDS)-0833, 2021). A site's number counts its element's sites in the structure's order.", "Spin–orbit coupling is left out, which can move the gradients at and beside Pb. In our tests it moved some heavy elements' by next to nothing, and Bi's in Bi₂Se₃ by over half.", "We haven't compared a gradient at Pb with measurement, so the known error doesn't cover it.", "Any hyperfine field from the 4f moments of Pr is left out.", "The remaining notes are on the crystal's structure and ground state.", "Pr is calculated as trivalent, with its 4f electrons held in the core, so their moment and levels are left out. Its PAW file is pslibrary's, regenerated with an added f projector that was set by agreement with VASP.", "Pr's filled 4f level can really lie above the anions' bands, and narrow the gap greatly.", "The gap in r²SCAN is usually too narrow, unless a real 4f level lies inside it.", "With spin–orbit coupling a gap in r²SCAN is usually too narrow, so it needn't be nearer the real one than the gap without.", "The ground state's values with spin–orbit coupling are our DFT code's without it, plus the changes that VASP finds in r²SCAN, since our DFT code can't add it with our PAW files that hold 4f electrons in the core."], "caution": "Some of these results are doubtful; see the notes after them.", "values": {"sites": {"Pb": {"Vzz_1e21_V_per_m2": -19.6, "asymmetry": 0.14}, "Pr": {"Vzz_1e21_V_per_m2": null}, "O1": {"Vzz_1e21_V_per_m2": -2.94, "asymmetry": 0.22, "isotope": "17O", "quadrupole_coupling_size_MHz": 1.82, "highest_NQR_line_MHz": 0.541}, "O2": {"Vzz_1e21_V_per_m2": 1.81, "asymmetry": 0.53, "isotope": "17O", "quadrupole_coupling_size_MHz": 1.12, "highest_NQR_line_MHz": 0.32}, "Cl": {"Vzz_1e21_V_per_m2": -0.92, "asymmetry": 0.8, "Vzz_axis": "along c", "isotope": "35Cl", "quadrupole_coupling_size_MHz": 1.82, "highest_NQR_line_MHz": 1.0}}}, "structure": {"cell": {"a": 6.95, "b": 4.067, "c": 8.354, "beta": 108.55}, "sites": [["Pb", "2e", 0.1779, 0.25, 0.4259], ["Pr", "2e", 0.1714, 0.25, 0.9199], ["O", "2e", 0.0092, 0.25, 0.6258], ["O", "2e", 1.001, 0.25, 0.1257], ["Cl", "2e", 0.5526, 0.25, 0.8366]], "relaxed_in": "r²SCAN", "starting_structure": "a calculated one from the Alexandria database"}, "ground_state": {"method": "r²SCAN", "program": "our DFT code", "energy_above_hull_meV_per_atom": 18, "magnetic_order_without_4f_moments": "none"}, "notes_on_the_results": {"notes": ["In 10²¹ V/m², Vzz comes out as +7.33 (asymmetry 0.11) at Pr. That isn't given as a value, since the 4f electrons are frozen as a round shell, which leaves out their own gradient.", "By Löwdin's projections, Cl's p orbital along the axis of Vzz holds 1.86 electrons, and the two across it 1.84 each on average. These counts move charge from anions to cations, so they compare only between sites with like neighbours, and to about 0.03 electron. In our tests an imbalance of under 0.2 electron followed the gradient poorly.", "Where the asymmetry is near 1, Vzz's sign and axis say little.", "The remaining notes are on the crystal's structure and ground state.", "The ground state's band edges weren't searched for again with spin–orbit coupling, so its gap with that may be too wide."]}, "run_times": {"this_property": ["Our DFT code, r²SCAN single point with electric field gradients (10 atoms, 168 k-points): 23 s on 4 vCPUs (Intel Xeon).", "Our DFT code, r²SCAN single point (10 atoms, 168 k-points): 42 s on 4 vCPUs (Intel Xeon).", "Together these used 4.3 vCPU-minutes."]}}